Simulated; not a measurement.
{"formula": "BaScPd2", "space_group": "P4/mmm", "property": "relaxed structure and formation energy", "method": {"name": "r²SCAN", "program": "dft", "known_error": "On alloys and other crystals with few anions or none in our tests, it missed measured formation enthalpies by 0.05 eV per atom and volumes by 1.5% on average. Its competing phases and elements may have used any of our builds. Put on one zero, their energies agreed within 0.13 meV per atom in nine of ten, but about one magnetic run in fifty ended in another state."}, "notes": ["A learned potential took the relaxation's first steps, and DFT finished it. No distortion of lower symmetry was looked for, except any that an order of spins or orbitals brings, so the crystal may be unstable against one.", "The hull is built from a list of measured and predicted phases of these elements, in the same method. Most of those were relaxed by a learned potential and then loosely by DFT, which in a few left the potential's cell as it was.", "In our tests the cohesive energies of 22 transition metals missed by 0.4 eV per atom on average, and a compound carries its elements' errors in proportion.", "The states at the Fermi level are averaged over about 0.1 eV.", "Our list of phases has no other structure of this formula, so none was compared."], "values": {"formation_energy_eV_per_atom": -0.668, "energy_above_hull_meV_per_atom": 80, "cohesive_energy_eV_per_atom": 4.23, "band_gap_eV": 0.0, "states_at_fermi_level_per_eV_per_atom": 0.46, "unenhanced_sommerfeld_coefficient_mJ_per_K2_per_mol_of_atoms": 1.08, "density_g_per_cm3": 7.25, "volume_Å3_per_atom": 22.62, "magnetic_order": "none", "dimensions_of_bonding": 3, "is_polar": false, "nearest_neighbours_Å": {"Sc–Pd": 2.83, "Ba–Pd": 3.39}, "neighbours": {"Ba": "8 Pd at 3.39 Å, 4 Ba at 3.47 Å and 2 Sc at 3.76 Å", "Sc": "8 Pd at 2.83 Å, 4 Sc at 3.47 Å and 2 Ba at 3.76 Å", "Pd": "4 Sc at 2.83 Å, 5 Pd (1 at 2.84 and 4 at 3.47 Å) and 4 Ba at 3.39 Å"}, "lowest_mixture_of_other_formulas": [{"formula": "BaPd", "space_group": "P6_3/mmc", "share_of_atoms": 0.5, "formation_energy_eV_per_atom": -0.589, "structure_is_from": "the Materials Project"}, {"formula": "ScPd", "space_group": "Pm-3m", "share_of_atoms": 0.5, "formation_energy_eV_per_atom": -0.908, "structure_is_from": "the Materials Project"}], "energy_above_that_mixture_meV_per_atom": 80}, "structure": {"cell": {"a": 3.468, "c": 7.522}, "sites": [["Ba", "1a", 0, 0, 0], ["Sc", "1b", 0, 0, 0.5], ["Pd", "2h", 0.5, 0.5, 0.3112]], "relaxed_in": "r²SCAN", "before_relaxation": {"source": "a calculated one from the Alexandria database", "space_group": "P4/mmm", "cell": {"a": 3.498, "c": 7.574}, "sites": [["Ba", "1a", 0, 0, 0], ["Sc", "1b", 0, 0, 0.5], ["Pd", "2h", 0.5, 0.5, 0.3109]]}}, "notes_on_the_results": {"notes": ["The formation energy is relative to bcc Ba, hcp Sc (ferromagnetic in r²SCAN, unlike the real metal; the moments lower that metal by about 40 meV per Sc atom) and fcc Pd (ferromagnetic in r²SCAN, unlike the real metal; the moments lower that metal by about 10 meV per Pd atom).", "No lower state came from starting with parallel or opposed spins."]}, "run_times": {"relaxation_and_ground_state": ["The learned potential PET-MAD, first guess at the structure, which DFT may not use (4 atoms): 10 s on 4 vCPUs (AMD EPYC).", "r²SCAN single point, 11 runs: from 6 s (4 atoms, 384 k-points, light settings) to 16 s (8 atoms, 192 k-points, spin-polarised, light settings) on 4 vCPUs (AMD EPYC), summing to 1.9 min.", "r²SCAN relaxation (4 atoms, 432 k-points, 4 steps): 8 s on 4 vCPUs (AMD EPYC).", "r²SCAN relaxation (4 atoms, 2,352 k-points, 5 steps): 16 s on 16 vCPUs (AMD EPYC).", "r²SCAN single point with band energies (4 atoms, 486 k-points, bands at 234 k-points): 16 s on 4 vCPUs (AMD EPYC).", "Together these used 14 vCPU-minutes."]}}